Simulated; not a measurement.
{"material": "amorphous SiO₂/largely crystalline HfO₂ with an oxide layer of 75% Ba and 25% Sr", "family": "dipole layers between amorphous silica and largely crystalline hafnia", "design": {"dopant": "Sr", "codopant": "Ba", "share": 75}, "added_cations_1e14_per_cm2": {"Ba": 5.44, "Sr": 1.81}, "method": "Learned potentials made this structure. NEP89 quenched the two films, and PET-MAD relaxed them, and then, with every mass set to 25 u, melted the middle of the stack at 5000 K, held it at 3200 K for 4.5 ps, cooled it to 1400 K in 9 ps and then to 100 K, and relaxed it. r²SCAN at 500 eV (PAW, Γ point, dipole correction) then relaxed it for up to 12 steps, towards 0.12 eV/Å. Atoms tagged 0 stayed where the potentials put them, and those tagged 2 moved as one body. The undoped stacks' and crystalline oxides' values were calculated beforehand in the DFT code, with the same PAW files. A threshold shift is the vacuum step of a blank, which is the same stack with a layer of HfO₂, less this stack's.", "check_against_measurements": "This method missed its check: for six elements, differences between mean shifts were 0.32 V off, where 0.25 was allowed and predicting no change gives 0.44. That supports a large change's direction, and not its size. The other quantities are unchecked. No measured shift was compared for Ba. Measured with Sr alone, in other stacks: the most negative of five caps of unknown dose (Kirsch et al., Applied Physics Letters, 2008), whose shifts were 0.25 to 0.6 V in size (Sivasubramani et al., VLSI Symposium 2007).", "limits": "There is no silicon channel, gate metal or fixed charge, and the layer was put at the interface by hand. The potentials have no explicit long-range electrostatics. PET-MAD's energies favour large dipoles more than r²SCAN's do, so it probably exaggerates differences between layers. The slab's free faces can set its gap. The melt's height is fixed by an assumed volume for each oxide, which the added thickness mostly repeats.", "note": "This is one small glass. Its step scatters from glass to glass by 0.6 to 1.2 V, depending on the layer, so only the mean of many is a prediction. A state's shares are as the DFT code divides it among the atoms, and another division would give other shares.", "zero_of_the_shifts": "The blank only adds HfO₂ to HfO₂, which should shift nothing, yet its vacuum step lies 0.26 ± 0.05 V from that of the stack with no layer, for an unknown cause. So the zero of these shifts is unsure by about that much, and those from the blank were mostly more negative than the measured ones.", "threshold_shift_of_all_cells_V": {"mean": -1.369, "standard_error": 0.078, "cells": 128, "mean_from_the_stack_with_no_layer": -1.104}, "r2SCAN": {"vacuum_step_hafnia_less_silica_eV": -1.334, "slab_gap_eV": 4.043, "highest_filled_state_shares": {"O": 0.94, "Si": 0.03, "Hf": 0.0, "Ba": 0.03, "Sr": 0.0}, "lowest_empty_state_shares": {"O": 0.39, "Si": 0.0, "Hf": 0.61, "Ba": 0.0, "Sr": 0.0}, "threshold_shift_V": 0.232, "largest_force_left_eV_per_angstrom": 0.141, "dopants": {"Ba": {"effective_coordination_number": 5.27, "oxygen_bond_angstrom": 2.688, "share_of_its_oxygens_on_Si": 0.67, "share_of_its_oxygens_on_Hf": 0.41}, "Sr": {"effective_coordination_number": 4.03, "oxygen_bond_angstrom": 2.467, "share_of_its_oxygens_on_Si": 0.78, "share_of_its_oxygens_on_Hf": 0.22}}, "Si_O_Si_bridges": 41, "oxygens_on_one_Si": 14, "O_O_bonds": 0}, "structure_from_the_learned_potentials": {"cell_angstrom": [10.5, 10.5, 29.0], "elements": "O Si O Si O O Si Si O Si O Si O O O O Si O O O O Si Si O O O Si O O O O O Si O O O O Si O O O O Si O O Si Si Si O O O Si O O Si O O O O O O Si Si O O O O O Si Si Si Si O O O O O Hf O Hf O Hf O O O O Hf O O O Hf O O O Hf Hf O O O O O Hf O O O Hf O O O O O Hf Hf Hf Hf Hf Hf O O Hf O O O O Hf Hf O Hf O O Hf O Hf O O O O Hf Hf Hf O O O O Ba Ba Ba O O O O Ba Ba O Ba O O Sr Sr O", "tags": "1100011110000011101010000110011010101000100101000000110010011111111111001212111211112212122112111112212212221221121221222122121222221111221212111111111111111111", "positions_angstrom": [[2.019, 2.207, 11.879], [7.084, 3.07, 11.159], [5.775, 4.204, 5.38], [0.482, 7.724, 6.024], [7.397, 4.171, 7.39], [2.599, 3.512, 9.731], [7.168, 0.023, 11.155], [1.454, 9.072, 14.291], [5.874, 3.678, 12.024], [7.151, 4.893, 5.944], [1.87, 5.605, 8.259], [2.647, 4.184, 8.269], [4.549, 8.046, 6.282], [10.038, 4.964, 7.255], [7.046, 2.916, 9.52], [1.228, 0.079, 13.454], [5.717, 7.045, 9.739], [0.224, 9.252, 5.479], [7.18, 7.826, 9.753], [6.677, 8.81, 7.394], [7.368, 1.561, 11.661], [1.114, 0.074, 5.932], [10.056, 5.0, 5.624], [2.691, 8.866, 8.185], [0.391, 0.531, 7.3], [9.814, 2.845, 13.516], [3.251, 3.013, 11.118], [0.072, 7.45, 7.599], [1.223, 1.496, 5.151], [10.332, 5.754, 9.778], [3.731, 0.588, 12.999], [8.544, 4.627, 5.12], [2.99, 8.717, 9.78], [0.797, 4.043, 5.144], [2.375, 2.216, 14.544], [3.434, 2.932, 5.435], [6.984, 10.391, 9.545], [5.918, 7.465, 6.913], [4.088, 4.281, 7.534], [10.306, 6.548, 5.142], [0.066, 8.351, 13.927], [8.363, 1.619, 7.485], [0.286, 5.98, 8.28], [7.156, 1.92, 15.39], [2.669, 10.062, 5.985], [7.366, 3.474, 15.65], [9.507, 0.617, 8.108], [7.537, 9.067, 8.74], [5.611, 6.534, 8.205], [2.092, 7.518, 5.972], [8.942, 9.605, 8.212], [4.738, 3.371, 6.338], [9.894, 1.02, 9.61], [4.411, 1.916, 10.871], [7.131, 2.637, 7.875], [1.788, 3.089, 7.397], [8.314, 4.014, 11.69], [5.706, 2.26, 7.108], [6.842, 6.506, 5.976], [4.977, 5.962, 13.43], [4.42, 7.972, 10.015], [2.292, 1.321, 13.277], [5.074, 5.091, 12.142], [5.64, 5.853, 10.798], [3.54, 4.427, 11.858], [1.702, 8.152, 10.505], [8.286, 9.66, 11.852], [3.253, 10.193, 10.473], [4.294, 0.389, 11.484], [8.937, 4.16, 13.285], [1.808, 2.898, 5.76], [3.081, 8.616, 6.619], [0.467, 0.151, 18.145], [2.06, 8.999, 23.876], [9.033, 0.476, 20.038], [5.56, 8.997, 23.872], [7.403, 8.168, 18.009], [0.317, 6.878, 19.682], [9.097, 9.585, 16.261], [3.811, 2.599, 23.439], [2.234, 2.577, 19.867], [3.747, 1.193, 19.752], [1.837, 9.371, 15.88], [5.62, 5.414, 20.205], [3.813, 4.069, 22.048], [7.312, 4.068, 22.057], [5.75, 4.294, 18.475], [2.069, 6.556, 23.821], [2.026, 5.475, 20.218], [0.31, 4.072, 22.06], [7.31, 2.595, 23.443], [3.752, 0.013, 18.092], [5.506, 0.169, 20.256], [9.06, 6.555, 23.828], [3.781, 6.75, 19.616], [0.485, 1.315, 19.765], [3.827, 5.11, 18.316], [0.22, 8.08, 17.936], [0.331, 5.444, 18.122], [2.064, 3.747, 23.868], [7.314, 1.342, 21.857], [5.582, 9.203, 17.943], [3.818, 6.597, 21.862], [0.302, 1.346, 21.862], [2.091, 7.944, 19.661], [5.563, 5.186, 22.345], [0.308, 9.317, 22.063], [7.313, 6.595, 21.866], [7.376, 5.598, 18.21], [3.809, 9.317, 22.056], [9.058, 3.746, 23.876], [9.051, 4.345, 18.46], [1.93, 4.074, 18.535], [3.812, 7.848, 23.449], [2.019, 9.165, 17.929], [0.31, 7.85, 23.456], [9.06, 5.187, 22.352], [2.058, 0.049, 20.227], [5.561, 1.303, 23.808], [7.31, 7.847, 23.453], [3.809, 1.342, 21.857], [7.146, 0.182, 18.131], [7.312, 9.314, 22.058], [5.562, 6.553, 23.822], [9.047, 9.461, 18.166], [0.309, 2.599, 23.446], [7.553, 3.173, 19.156], [5.561, 10.431, 22.339], [0.312, 6.598, 21.871], [9.058, 8.998, 23.88], [2.059, 10.434, 22.345], [5.558, 3.745, 23.869], [7.344, 6.961, 19.721], [2.357, 2.948, 17.084], [5.582, 9.258, 16.009], [9.114, 5.471, 20.202], [2.058, 1.307, 23.813], [9.058, 10.434, 22.346], [7.113, 1.332, 19.71], [2.063, 5.188, 22.346], [8.74, 3.826, 16.524], [9.056, 1.304, 23.819], [10.464, 2.926, 18.715], [5.497, 7.911, 19.682], [7.556, 10.201, 14.429], [4.396, 1.737, 16.0], [1.356, 6.35, 12.196], [3.765, 7.89, 17.743], [2.642, 8.193, 13.674], [9.101, 8.047, 19.903], [5.68, 10.128, 11.744], [0.167, 1.888, 15.829], [9.435, 6.904, 15.639], [5.152, 2.43, 18.973], [10.359, 3.28, 10.385], [9.763, 5.53, 13.402], [6.024, 3.976, 16.478], [4.279, 7.418, 15.162], [0.054, 9.791, 11.241], [7.616, 4.331, 14.281]]}, "structure_after_r2SCAN": {"cell_angstrom": [10.5, 10.5, 29.0], "elements": "O Si O Si O O Si Si O Si O Si O O O O Si O O O O Si Si O O O Si O O O O O Si O O O O Si O O O O Si O O Si Si Si O O O Si O O Si O O O O O O Si Si O O O O O Si Si Si Si O O O O O Hf O Hf O Hf O O O O Hf O O O Hf O O O Hf Hf O O O O O Hf O O O Hf O O O O O Hf Hf Hf Hf Hf Hf O O Hf O O O O Hf Hf O Hf O O Hf O Hf O O O O Hf Hf Hf O O O O Ba Ba Ba O O O O Ba Ba O Ba O O Sr Sr O", "tags": "1100011110000011101010000110011010101000100101000000110010011111111111001212111211112212122112111112212212221221121221222122121222221111221212111111111111111111", "positions_angstrom": [[1.954, 2.226, 11.792], [7.087, 3.054, 11.144], [5.775, 4.204, 5.38], [0.482, 7.724, 6.024], [7.397, 4.171, 7.39], [2.58, 3.518, 9.711], [7.122, -0.013, 11.171], [1.494, 9.131, 14.198], [5.898, 3.664, 12.043], [7.151, 4.893, 5.944], [1.87, 5.605, 8.259], [2.647, 4.184, 8.269], [4.549, 8.046, 6.282], [10.038, 4.964, 7.255], [7.05, 2.913, 9.51], [1.224, -0.012, 13.173], [5.744, 7.04, 9.736], [0.224, 9.252, 5.479], [7.215, 7.807, 9.741], [6.677, 8.81, 7.394], [7.312, 1.54, 11.64], [1.114, 0.074, 5.932], [10.056, 5.0, 5.624], [2.691, 8.866, 8.185], [0.391, 0.531, 7.3], [9.117, 2.687, 13.764], [3.226, 2.982, 11.072], [0.072, 7.45, 7.599], [1.223, 1.496, 5.151], [10.288, 5.786, 9.761], [3.698, 0.718, 12.97], [8.544, 4.627, 5.12], [3.01, 8.682, 9.78], [0.797, 4.043, 5.144], [2.077, 2.205, 14.43], [3.434, 2.932, 5.435], [6.966, 10.369, 9.556], [5.918, 7.465, 6.913], [4.088, 4.281, 7.534], [10.306, 6.548, 5.142], [0.194, 8.262, 13.803], [8.363, 1.619, 7.485], [0.286, 5.98, 8.28], [6.615, 2.615, 15.35], [2.669, 10.062, 5.985], [7.085, 4.121, 15.529], [9.507, 0.617, 8.108], [7.537, 9.067, 8.74], [5.611, 6.534, 8.205], [2.092, 7.518, 5.972], [8.942, 9.605, 8.212], [4.738, 3.371, 6.338], [9.884, 0.998, 9.617], [4.387, 1.899, 10.794], [7.131, 2.637, 7.875], [1.788, 3.089, 7.397], [8.327, 3.998, 11.652], [5.706, 2.26, 7.108], [6.842, 6.506, 5.976], [4.85, 5.946, 13.384], [4.475, 8.0, 9.999], [2.182, 1.305, 13.17], [5.073, 5.068, 12.116], [5.66, 5.838, 10.788], [3.567, 4.368, 11.82], [1.777, 8.028, 10.522], [8.223, 9.648, 11.916], [3.212, 10.161, 10.489], [4.251, 0.397, 11.469], [8.816, 4.179, 13.28], [1.808, 2.898, 5.76], [3.081, 8.616, 6.619], [0.414, 0.681, 17.997], [1.94, 9.586, 23.72], [8.918, 1.034, 19.846], [5.44, 9.584, 23.715], [7.326, 8.714, 17.875], [0.175, 7.442, 19.535], [9.027, 10.166, 16.081], [3.691, 3.187, 23.282], [2.156, 3.084, 19.466], [3.654, 1.702, 19.574], [1.677, 9.701, 15.726], [5.485, 5.977, 20.057], [3.693, 4.656, 21.891], [7.192, 4.655, 21.9], [5.62, 4.862, 18.352], [1.949, 7.143, 23.664], [1.876, 6.031, 20.047], [0.19, 4.659, 21.903], [7.189, 3.182, 23.286], [3.621, 0.541, 17.896], [5.411, 0.737, 20.099], [8.939, 7.142, 23.671], [3.66, 7.309, 19.466], [0.385, 1.858, 19.596], [3.7, 5.667, 18.184], [0.077, 8.61, 17.787], [0.127, 6.016, 17.955], [1.944, 4.335, 23.711], [7.194, 1.93, 21.7], [5.481, 9.716, 17.737], [3.698, 7.184, 21.705], [0.182, 1.933, 21.705], [1.961, 8.499, 19.502], [5.443, 5.774, 22.188], [0.188, 9.905, 21.906], [7.193, 7.183, 21.709], [7.259, 6.164, 18.094], [3.689, 9.904, 21.899], [8.938, 4.334, 23.719], [8.894, 4.886, 18.34], [1.756, 4.701, 18.304], [3.691, 8.436, 23.292], [1.917, 9.637, 17.726], [0.19, 8.438, 23.299], [8.94, 5.774, 22.195], [1.96, 0.631, 20.106], [5.441, 1.89, 23.652], [7.19, 8.435, 23.296], [3.689, 1.93, 21.7], [7.018, 0.738, 17.919], [7.192, 9.902, 21.901], [5.442, 7.14, 23.665], [8.954, 9.984, 17.974], [0.188, 3.186, 23.29], [7.385, 3.739, 19.062], [5.441, 11.018, 22.182], [0.192, 7.185, 21.714], [8.938, 9.586, 23.724], [1.938, 11.022, 22.188], [5.438, 4.332, 23.712], [7.235, 7.536, 19.584], [2.072, 3.931, 16.62], [5.562, 9.527, 15.846], [8.987, 6.024, 20.066], [1.938, 1.894, 23.656], [8.938, 11.022, 22.189], [7.01, 1.858, 19.519], [1.943, 5.775, 22.189], [8.467, 4.344, 16.428], [8.936, 1.892, 23.662], [10.322, 3.47, 18.556], [5.384, 8.469, 19.509], [7.408, 10.95, 14.366], [4.102, 2.48, 15.895], [1.622, 6.318, 12.401], [3.654, 8.395, 17.607], [2.774, 8.258, 13.806], [8.989, 8.614, 19.789], [5.626, 10.129, 11.745], [0.002, 2.34, 15.839], [9.245, 7.172, 15.426], [4.998, 2.968, 18.708], [10.34, 3.336, 10.247], [10.018, 5.23, 13.381], [5.814, 4.868, 16.295], [4.451, 7.42, 15.236], [-0.047, 9.556, 11.132], [7.534, 4.86, 14.125]]}, "run_times": ["melt and quench of 2 cells with the learned potential PET-MAD, 64 runs (160 atoms): 3,698 to 8,943 s each on 4 vCPUs (AMD EPYC, Intel Xeon).", "r²SCAN relaxation, 128 runs (160 atoms): 133 to 767 s each on 16 vCPUs (AMD EPYC, Intel Xeon).", "HSE06 single point, 4 runs (160 atoms): 456 to 1,087 s each on 16 vCPUs (AMD EPYC, Intel Xeon)."]}